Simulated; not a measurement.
{"series": "Ions by the loss of NH3 from InClₙ(NH3), in the gas", "what_changes": "the number of Cl ligands, n", "about": "These values are gathered from the members' own records, and the series may have further members that aren't given here. A pair of members is compared in the methods that have both. The methods disagree on it if two put it in opposite orders, each by more than any stated margin, and it's otherwise too close to tell if one is within that margin. Signs are counted likewise. A percentage is null where the mean size is within the margin. Agreement between methods doesn't show that they're right.", "quantities": [{"quantity": "the threshold at 0 K of dissociative ionisation, in eV", "methods_and_checks": ["A threshold is the least energy that an electron has to bring for the parts at rest, with no barrier or resonance calculated, and a negative one means that the step gives out energy. Single points in PySCF, in a triple-zeta basis with diffuse functions (quadruple zeta for CCSD(T)), on ωB97X-D3(BJ) structures, with a shared spin–orbit shift and, unless the value is vertical, zero-point energy. A member may never have been made. Each ion has the lowest form that any start reached. Other isomers weren't searched for, and may lie lower. The check that follows covers only the members that are marked as within it. On 16 measured thresholds of dissociative ionisation (of halomethanes, three hydrides and three carbonyls), ωB97M-V is off by a mean of 0.25 eV (2.1%), which passes the limit of 3% that was set beforehand, as do its trends."], "members": [{"member": "e⁻ + In(NH3) → In⁺ + NH3 + 2 e⁻", "ωB97M-V": 6.0, "PBE0-D3(BJ)": 6.12, "r²SCAN-D4": 6.23, "B2GP-PLYP-D3(BJ)": 6.0, "CCSD(T)": 5.98}, {"member": "e⁻ + InCl2(NH3) → InCl2⁺ + NH3 + 2 e⁻", "ωB97M-V": 8.99, "PBE0-D3(BJ)": 9.02, "r²SCAN-D4": 9.15, "B2GP-PLYP-D3(BJ)": 9.0, "CCSD(T)": 9.01}, {"member": "e⁻ + InCl3(NH3) → InCl3⁺ + NH3 + 2 e⁻", "ωB97M-V": 12.25, "PBE0-D3(BJ)": 12.05, "r²SCAN-D4": 12.02, "B2GP-PLYP-D3(BJ)": 12.24, "CCSD(T)": 12.35}], "agreement": {"margin": 0.05, "all methods": {"on_each_member's_sign": {"agree": 3, "disagree": 0}, "on_each_pair's_order": {"agree": 3, "disagree": 0}}, "PBE0-D3(BJ) against ωB97M-V": {"on_each_member's_sign": {"agree": 3, "disagree": 0}, "on_each_pair's_order": {"agree": 3, "disagree": 0}, "mean_difference": -0.0167, "mean_absolute_difference_as_percent_of_the_mean_size": 1.3, "mean_absolute_difference_in_changes_between_members_as_percent_of_their_mean_size": 5.1}, "r²SCAN-D4 against ωB97M-V": {"on_each_member's_sign": {"agree": 3, "disagree": 0}, "on_each_pair's_order": {"agree": 3, "disagree": 0}, "mean_difference": 0.0533, "mean_absolute_difference_as_percent_of_the_mean_size": 2.3, "mean_absolute_difference_in_changes_between_members_as_percent_of_their_mean_size": 7.4}, "B2GP-PLYP-D3(BJ) against ωB97M-V": {"on_each_member's_sign": {"agree": 3, "disagree": 0}, "on_each_pair's_order": {"agree": 3, "disagree": 0}, "mean_difference": 0.0, "mean_absolute_difference_as_percent_of_the_mean_size": 0.1, "mean_absolute_difference_in_changes_between_members_as_percent_of_their_mean_size": 0.3}, "CCSD(T) against ωB97M-V": {"on_each_member's_sign": {"agree": 3, "disagree": 0}, "on_each_pair's_order": {"agree": 3, "disagree": 0}, "mean_difference": 0.0333, "mean_absolute_difference_as_percent_of_the_mean_size": 0.5, "mean_absolute_difference_in_changes_between_members_as_percent_of_their_mean_size": 1.9}}}, {"quantity": "the threshold at 0 K of dissociative attachment, with the electron on what remains, in eV", "methods_and_checks": ["A threshold is the least energy that an electron has to bring for the parts at rest, with no barrier or resonance calculated, and a negative one means that the step gives out energy. Single points in PySCF, in a triple-zeta basis with diffuse functions (quadruple zeta for CCSD(T)), on ωB97X-D3(BJ) structures, with a shared spin–orbit shift and, unless the value is vertical, zero-point energy. A member may never have been made. Each ion has the lowest form that any start reached. Other isomers weren't searched for, and may lie lower. Thresholds of attachment aren't checked against measurements."], "members": [{"member": "e⁻ + In(NH3) → In⁻ + NH3", "note": "One determinant may give only part of the spin–orbit lowering of the free In⁻, so thresholds that produce it may be too high.", "ωB97M-V": 0.0, "PBE0-D3(BJ)": -0.07, "r²SCAN-D4": -0.13, "B2GP-PLYP-D3(BJ)": 0.04, "CCSD(T)": -0.07}, {"member": "e⁻ + InCl2(NH3) → InCl2⁻ + NH3", "ωB97M-V": -2.41, "PBE0-D3(BJ)": -2.33, "r²SCAN-D4": -2.28, "B2GP-PLYP-D3(BJ)": -2.47, "CCSD(T)": -2.47}, {"member": "e⁻ + InCl3(NH3) → InCl3⁻ + NH3", "ωB97M-V": -1.19, "PBE0-D3(BJ)": -1.22, "r²SCAN-D4": -1.29, "B2GP-PLYP-D3(BJ)": -1.18, "CCSD(T)": -1.17}], "agreement": {"margin": 0.05, "all methods": {"on_each_member's_sign": {"agree": 2, "disagree": 0, "too_close_to_tell": 1}, "on_each_pair's_order": {"agree": 3, "disagree": 0}}, "PBE0-D3(BJ) against ωB97M-V": {"on_each_member's_sign": {"agree": 2, "disagree": 0, "too_close_to_tell": 1}, "on_each_pair's_order": {"agree": 3, "disagree": 0}, "mean_difference": -0.00667, "mean_absolute_difference_as_percent_of_the_mean_size": 5.0, "mean_absolute_difference_in_changes_between_members_as_percent_of_their_mean_size": 6.2}, "r²SCAN-D4 against ωB97M-V": {"on_each_member's_sign": {"agree": 2, "disagree": 0, "too_close_to_tell": 1}, "on_each_pair's_order": {"agree": 3, "disagree": 0}, "mean_difference": -0.0333, "mean_absolute_difference_as_percent_of_the_mean_size": 10.0, "mean_absolute_difference_in_changes_between_members_as_percent_of_their_mean_size": 10.8}, "B2GP-PLYP-D3(BJ) against ωB97M-V": {"on_each_member's_sign": {"agree": 2, "disagree": 0, "too_close_to_tell": 1}, "on_each_pair's_order": {"agree": 3, "disagree": 0}, "mean_difference": -0.00333, "mean_absolute_difference_as_percent_of_the_mean_size": 3.1, "mean_absolute_difference_in_changes_between_members_as_percent_of_their_mean_size": 4.1}, "CCSD(T) against ωB97M-V": {"on_each_member's_sign": {"agree": 2, "disagree": 0, "too_close_to_tell": 1}, "on_each_pair's_order": {"agree": 3, "disagree": 0}, "mean_difference": -0.0367, "mean_absolute_difference_as_percent_of_the_mean_size": 4.2, "mean_absolute_difference_in_changes_between_members_as_percent_of_their_mean_size": 3.7}}}]}